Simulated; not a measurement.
{"formula": "Cu2ZnSnSe4", "space_group": "I-42m", "property": "a first look at the phonon spectrum and its stability", "method": {"name": "harmonic phonons in a learned potential, starting from the crystal as relaxed in r²SCAN", "program": "the learned potential PET-MAD", "settings": {"potential": "PET-MAD"}, "run_in": "PET-MAD", "by_quantity": ["standard entropy: PET-MAD, harmonic, on a structure that the potential relaxed and DFT didn't, at 298 K", "heat capacity: PET-MAD, harmonic, at constant volume, on a structure that the potential relaxed and DFT didn't, at 298 K", "highest phonon at Γ without LO–TO splitting: PET-MAD, harmonic, on a structure that the potential relaxed and DFT didn't"], "in_general": "The potential, and not DFT, relaxes the crystal. Force constants come from moving each atom in a supercell. A potential has no electric fields or spins, so the LO–TO splitting is missing. In PET-MAD, 14 of 217 non-magnetic crystals known at room temperature have imaginary modes, and nine in ten of the stable ones' entropies lie within 8% of measured ones (CRC Handbook; Robie and Hemingway, 1995). The potential gives the forces, and no DFT is run. Our own scripts relax the crystal, and find the force constants and frequencies at the calculated wavevectors. phonopy interpolates, and the scripts sum over its modes."}, "notes": ["Dispersion: every mode's frequency in cm⁻¹ along three lines from Γ, in the reciprocal axes of the conventional cell, up to the wave that doubles the primitive cell. A point with * is interpolated."], "structure": {"cell": {"a": 5.689, "c": 11.422}, "sites": [["Cu", "4d", 0, 0.5, 0.25], ["Zn", "2a", 0, 0, 0], ["Sn", "2b", 0, 0, 0.5], ["Se", "8i", 0.2411, 0.2411, 0.1342]], "relaxed_in": "r²SCAN", "starting_structure": "a calculated one from the Materials Project"}, "values": {"has_no_imaginary_phonon_by_a_learned_potential": true, "lowest_optical_phonon_at_Γ_(negative_if_imaginary)_by_a_learned_potential_in_cm⁻¹": 61, "highest_phonon_at_Γ_without_the_LO_shift_by_a_learned_potential_in_cm⁻¹": 216, "lowest_phonon_among_the_waves_that_double_the_cell_(negative_if_imaginary)_by_a_learned_potential_in_cm⁻¹": 43, "most_imaginary_phonon_(negative_or_0_if_there_is_none)_by_a_learned_potential_in_cm⁻¹": 0, "top_of_the_phonon_spectrum_by_a_learned_potential_in_cm⁻¹": 233, "mean_phonon_frequency_by_a_learned_potential_in_cm⁻¹": 139, "ratio_of_the_lowest_phonon_gap's_upper_edge_to_its_lower_(1_if_there_is_no_gap)_by_a_learned_potential": 1.09, "zero-point_energy_by_a_learned_potential_in_meV_per_atom": 25.8, "vibrational_entropy_at_298_K_by_a_learned_potential_in_J/(K·mol_of_atoms)": 38.8, "harmonic_heat_capacity_at_298_K_by_a_learned_potential_in_J/(K·mol_of_atoms)": 23.9}, "notes_on_the_results": {"notes": ["Harmonic phonons in the learned potential PET-MAD, which learned r²SCAN, from moving each atom in a supercell at least 16 Å across. The potential itself relaxed the crystal, to 23.19 Å³ per atom, and every value here is for that structure, which DFT didn't relax.", "Stability: no mode is imaginary at the wavevectors that were calculated, and the interpolation finds none between them, though it can miss a weak instability to a uniform strain.", "At Γ the optical modes are at 61 (×2), 64, 79, 81 (×2), 141, 149 (×2), 169, 173, 181, 182 (×2), 193 (×2), 201, 205 (×2), 214 and 216 cm⁻¹. The whole spectrum's top is 233 cm⁻¹.", "On the zone's boundary, where a wave doubles the cell, the lowest mode at each point is 43 cm⁻¹ at q = (1/2, 1/2, 0), 48 cm⁻¹ at q = (0, 0, 1) and 51 cm⁻¹ at q = (1/2, 0, 1/2). The softest has 53% of its kinetic energy on Cu and 47% on Se, and moves the atoms mostly perpendicular to c. Cu moves furthest. Here q is in the reciprocal axes of the conventional cell.", "Branches, with each element's share of their kinetic energy: 12 from 0 to 155 cm⁻¹ (36% Cu, 35% Se, 15% Sn, 14% Zn); 12 from 168 to 233 cm⁻¹ (65% Se, 14% Cu, 11% Zn, 10% Sn). The gap between them is 13 cm⁻¹ wide, and the frequency of its upper edge is 1.09 times that of its lower edge.", "The mean frequency is 139 cm⁻¹. By element it is 117 for Cu, 140 for Zn, 130 for Sn and 152 for Se. At 298 K the root-mean-square displacement along one axis, averaged over all directions, is 0.139 Å for Cu, 0.118 Å for Zn, 0.103 Å for Sn and 0.107 Å for Se.", "The zero-point energy is 25.8 meV per atom, and the vibrational free energy, with it, is −39 meV per atom at 298 K, −190 at 600 K and −450 at 1000 K. At 298 K the entropy is 38.8 and the heat capacity at constant volume 23.9 J/(K·mol of atoms), which is 96% of 3R. These leave out anharmonicity, thermal expansion and any part of the electrons or spins.", "Along (ζ, 0, 0), ζ = 0: 0 (×3), 61 (×2), 64, 79, 81 (×2), 141, 149 (×2), 169, 173, 181, 182 (×2), 193 (×2), 201, 205 (×2), 214, 216; ζ = 1/4*: 31, 34, 55, 62, 66, 70, 72, 79, 84, 141, 142, 142, 171, 175, 177, 185, 187, 195, 197, 201, 202, 213, 213, 216; ζ = 1/2: 50, 52, 55, 56, 73, 77, 78, 82, 102, 126, 129, 144, 169, 172, 182, 189, 190, 195, 197, 198, 202, 207, 218, 221; ζ = 3/4*: 47, 53, 54, 60, 65, 67, 74, 76, 107, 112, 141, 151, 168, 175, 184, 186, 189, 194, 194, 196, 203, 207, 215, 226; ζ = 1: 48 (×2), 52, 56 (×2), 69, 71 (×2), 100, 106, 155 (×2), 169, 183, 185 (×2), 185, 192 (×2), 195, 203, 208 (×2), 233.", "Along (ζ, ζ, 0), ζ = 0: as above; ζ = 1/8*: 16, 24, 43, 60, 64, 69, 74, 80, 84, 142, 145, 145, 171, 175, 178, 182, 186, 193, 197, 201, 205, 206, 215, 217; ζ = 1/4: 31, 47, 58, 60, 61, 73, 76, 78, 87, 138, 139, 143, 172, 177, 179, 183, 191, 192, 199, 201, 204, 205, 213, 225; ζ = 3/8*: 42, 51, 52, 58, 59, 62, 65, 79, 109, 135, 138, 143, 172, 181, 182, 184, 189, 194, 195, 196, 205, 207, 208, 228; ζ = 1/2: 43, 48, 48, 50, 52, 56, 75 (×2), 126, 127, 139, 143, 173, 184, 184, 185, 188, 192, 193, 194, 203, 205, 210, 228.", "Along (0, 0, ζ), ζ = 0: as above; ζ = 1/4*: 18 (×2), 28, 60 (×2), 63, 78, 80 (×2), 140, 150 (×2), 171, 174, 179, 182 (×2), 193 (×2), 201, 205 (×2), 213, 220; ζ = 1/2: 33 (×2), 54, 59, 59 (×2), 75, 77 (×2), 134, 152 (×2), 172, 177, 178, 183 (×2), 193 (×2), 199, 206 (×2), 210, 227; ζ = 3/4*: 44 (×2), 54, 57 (×2), 70, 73 (×2), 80, 121, 154 (×2), 170, 181, 183, 185 (×2), 192 (×2), 197, 205, 207 (×2), 232; ζ = 1: 48 (×2), 52, 56 (×2), 69, 71 (×2), 100, 106, 155 (×2), 169, 183, 185 (×2), 185, 192 (×2), 195, 203, 208 (×2), 233."], "on_the_method": {"caveats": ["This is the stannite ordering. Neutron studies find the kesterite ordering, with Cu and Zn partly mixed."]}}, "run_times": {"this_calculation": ["The learned potential PET-MAD, relaxation, and finite-displacement phonons in a supercell (256 atoms, 48 displacements): 80 s on 4 vCPUs (AMD EPYC).", "phonopy, phonon spectrum and thermal properties from given force constants (8 atoms): 1 s on 4 vCPUs (Intel Xeon).", "phonopy, phonon dispersion from given force constants (8 atoms): 1 s on 4 vCPUs (Intel Xeon).", "Together these used 5.5 vCPU-minutes."]}}